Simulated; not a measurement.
{"formula": "TiCoRhIr", "space_group": "Pmmm", "property": "plasma frequency and Fermi velocity", "method": {"name": "r²SCAN", "program": "The DFT code and BoltzTraP2 26.3.1", "known_error": "In our tests on 28 metals, its plasma frequencies missed the measured ones by 13% in the median and were mostly too high, most of all in the magnets Fe and FeSn, at 1.7 and 2.6 times the measured."}, "notes": ["BoltzTraP2 interpolated the bands from 774 irreducible k-points. The sums over the Fermi surface are at 300 K, without spin–orbit coupling. The plasma frequency is Drude's, unscreened. All electrons are taken to have one mean free path λ, which isn't calculated. Correlations that make electrons heavier are left out.", "These are the figures of the magnetic order that is given, and can change much with that order.", "The remaining notes are on the crystal's structure and ground state.", "r²SCAN puts the magnetic metals Cr, Fe and Co too low in energy beside many of their compounds, so one that has been made can seem unstable, most of all where that element is among its competing phases.", "r²SCAN can give a metal moments that are too large, or that the real one lacks, and can choose the wrong order."], "caution": "The crystal's structure or ground state is in some doubt; see the notes after the results.", "structure": {"cell": {"a": 3.597, "b": 3.808, "c": 3.927}, "sites": [["Ti", "1a", 0, 0, 0], ["Co", "1g", 0, 0.5, 0.5], ["Rh", "1f", 0.5, 0.5, 0], ["Ir", "1d", 0.5, 0, 0.5]], "relaxed_in": "r²SCAN", "starting_structure": "a calculated one from the Alexandria database"}, "values": {"plasma_frequency_eV": 4.42, "rms_fermi_velocity_1e5_m_per_s": 3.9, "resistivity_times_mean_free_path_1e-16_ohm_m2": 10.4, "lowest_plasma_frequency_eV": 2.98, "highest_plasma_frequency_eV": 5.26, "resistivity_times_mean_free_path_along_best_axis_1e-16_ohm_m2": 7.33, "resistivity_times_mean_free_path_along_worst_axis_1e-16_ohm_m2": 23.1}, "ground_state": {"method": "r²SCAN", "program": "dft", "energy_above_hull_meV_per_atom": 48, "magnetic_order": "antiferromagnetic"}, "notes_on_the_results": {"notes": ["The plasma frequency is 5.26 eV along b, 4.70 along a and 2.98 along c, with a root mean square of 4.42. On their own k-mesh, these sums have 0.66 states per eV and atom at the Fermi level.", "The resistivity times λ is 7.33 × 10⁻¹⁶ Ω m² along b, 9.25 along a and 23.1 along c, with a harmonic mean of 10.4.", "The remaining notes are on the crystal's structure and ground state.", "Against the structure on which the magnetic orders were first compared, the lowest one's relaxation strains the crystal by up to 2.9%."]}, "run_times": {"this_property": ["r²SCAN single point with band energies, 6 runs (8 atoms, 1,872 k-points, spin-polarised): from 23 s (bands at 387 k-points) to 34 s (bands at 320 k-points) on 16 vCPUs (AMD EPYC), summing to 3.1 min.", "BoltzTraP2, band interpolation and Boltzmann transport, 3 runs (8 atoms, 16 bands): from 6 s (125 irreducible k-points) to 10 s (774 irreducible k-points) on 4 vCPUs (AMD EPYC), summing to 23 s.", "Together these used 51 vCPU-minutes."]}}